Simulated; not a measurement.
{"formula": "Zr2Pt2In", "space_group": "P4/mbm", "property": "electric field gradients and quadrupole couplings", "method": {"name": "r²SCAN", "program": "dft", "known_error": "These runs use's own PAW data, which differ from the ground state's."}, "notes": ["The gradients are for atoms at rest. Vzz is the tensor's principal value of largest size. A coupling is the size of eQVzz/h, for the isotope's tabulated quadrupole moment Q (Stone, IAEA, INDC(NDS)-0833, 2021).", "Spin–orbit coupling is left out, which can move the gradients at and beside Pt and In. In our tests it moved some heavy elements' by next to nothing, and Bi's in Bi₂Se₃ by over half.", "We haven't compared a gradient at Pt with measurement, so the known error doesn't cover it."], "caution": "Some of these results are doubtful; see the notes after them.", "values": {"sites": {"Zr": {"Vzz_1e21_V_per_m2": 8.58, "asymmetry": 0.44, "isotope": "91Zr", "quadrupole_coupling_size_MHz": 36.5, "highest_NQR_line_MHz": 10.6}, "Pt": {"Vzz_1e21_V_per_m2": 23.8, "asymmetry": 0.58, "Vzz_axis": "along c"}, "In": {"Vzz_1e21_V_per_m2": 7.91, "asymmetry": 0.0, "isotope": "115In", "quadrupole_coupling_size_MHz": 148, "highest_NQR_line_MHz": 24.6}}}, "structure": {"cell": {"a": 7.573, "c": 3.401}, "sites": [["Zr", "4g", 0.1686, 0.6686, 0], ["Pt", "4h", 0.3699, 0.8699, 0.5], ["In", "2b", 0, 0, 0.5]], "relaxed_in": "r²SCAN", "starting_structure": "a calculated one from the Alexandria database"}, "ground_state": {"method": "r²SCAN", "program": "dft", "energy_above_hull_meV_per_atom": 14, "magnetic_order": "none"}, "notes_on_the_results": {"notes": ["By Löwdin's projections in the DFT code, Pt's d orbitals hold 8.93 electrons, and dxy + dx²−y² − (dxz + dyz)/2 − dz² is −0.01, with z along the axis of Vzz. These counts move charge from anions to cations, so they compare only between sites with like neighbours, and to about 0.03 electron. A positive imbalance makes Vzz more positive, but uneven p orbitals, which aren't counted, often outweigh it.", "The gradient at Pt is what is left of large parts that cancel.", "At Zr and In, a coarser mesh of k-points may change the gradient by up to a quarter, or by 0.04 × 10²¹ V/m² where it is small.", "The remaining notes are on the crystal's structure and ground state.", "The crystal lies 14 meV per atom above another structure of this formula, one from our own calculations in space group P4_2/mnm."]}, "run_times": {"this_property": ["r²SCAN single point with electric field gradients (10 atoms, 2,106 k-points): 65 s on 4 vCPUs (Intel Xeon).", "r²SCAN single point with electric field gradients on a coarser k-mesh as a check (10 atoms, 980 k-points): 42 s on 4 vCPUs (Intel Xeon).", "r²SCAN single point (10 atoms, 450 k-points): 35 s on 4 vCPUs (Intel Xeon).", "Together these used 9.5 vCPU-minutes."]}}